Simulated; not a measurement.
{"formula": "Y3Au3Bi4", "space_group": "I-43d", "property": "spin–orbit splittings at the band edges", "method": {"name": "r²SCAN with spin–orbit coupling", "program": "dft", "known_error": "In our tests on 11 semiconductors with no atom heavier than tellurium, r²SCAN's split-off energies were typically 5% under the measured ones (in Carrier and Wei, arXiv:cond-mat/0403409), while its gaps are usually too narrow, and its spin splittings have had only one test against measurement (Sakano et al., arXiv:1205.3005)."}, "notes": ["The bands, and so the gap, were made self-consistent with spin–orbit coupling, with no atom moved.", "Coordinates of k are in the reciprocal axes of the conventional cell.", "The remaining notes are on the crystal's structure and ground state.", "Without spin–orbit coupling, the gap in r²SCAN+rVV10 of a compound of Pb, Bi or Po can be far wider than the real one, as it is in PbTe and Bi₂Te₃.", "With spin–orbit coupling a gap in r²SCAN+rVV10 is usually too narrow, so it needn't be nearer the real one than the gap without."], "caution": "The crystal's structure or ground state is in some doubt; see the notes after the results.", "structure": {"cell": {"a": 10.061}, "sites": [["Y", "12a", 0.375, 0, 0.25], ["Au", "12b", 0.875, 0, 0.25], ["Bi", "16c", 0.0904, 0.0904, 0.0904]], "relaxed_in": "r²SCAN+rVV10", "starting_structure": "a calculated one from the Alexandria database"}, "values": {"r²SCAN_gap_without_the_coupling_eV": 0.58, "r²SCAN_gap_with_the_coupling_eV": 0.4, "valence_top_at": "near k = (0.29, 0.04, 0)", "conduction_bottom_at": "near k = (0.58, 0, 0)", "valence_spin_splitting_meV": 10, "conduction_spin_splitting_meV": 0}, "ground_state": {"method": "r²SCAN+rVV10", "program": "dft", "energy_above_hull_meV_per_atom": 0, "magnetic_order": "none"}, "notes_on_the_results": {"notes": ["Without the coupling, neither edge is a threefold level that lies clear of the other bands, so no split-off energy is given.", "Spins at the valence edge: the band's two branches lie 9.9 meV apart. The edge lies 0.184 Å⁻¹ from Γ, where time reversal makes them meet, and 125 meV higher than the band there. That is more than the splitting, so the edge has been moved by something else, and no linear coefficient describes it.", "Spins at the conduction edge: the band's two branches lie within 1 meV of each other. The edge is a valley away from the k-points at which time reversal makes them meet, so it has no linear coefficient.", "The remaining notes are on the crystal's structure and ground state.", "The ground state's band edges weren't searched for again with spin–orbit coupling, so its gap with that may be too wide."]}, "run_times": {"this_property": ["r²SCAN single point, 2 runs (20 atoms): 17 s (3×3×3 k-mesh) and 31 s (5×5×5 k-mesh) on 4 vCPUs (AMD EPYC).", "r²SCAN single point with band energies, 3 runs (20 atoms, 4×4×4 k-mesh): from 13 s (bands at 20 k-points) to 18 s (bands at 19 k-points) on 16 vCPUs (AMD EPYC), summing to 47 s.", "r²SCAN+SOC single point with band energies (20 atoms, 3×3×3 k-mesh, with a search for the band edges over many further k-points): 84 s on 16 vCPUs (AMD EPYC).", "Together these used 38 vCPU-minutes."]}}